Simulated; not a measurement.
{"formula": "CaPd5Bi2", "space_group": "Immm", "property": "electric field gradients and quadrupole couplings", "method": {"name": "r²SCAN", "program": "our DFT code", "known_error": "In our tests on 74 crystals, 83 quadrupole couplings of various elements lay typically 10% from the measured ones, and within 25% four times in five, though small ones can be far off."}, "notes": ["The gradients are for atoms at rest. Vzz is the tensor's principal value of largest size. A coupling is the size of eQVzz/h, for the isotope's tabulated quadrupole moment Q (Stone, IAEA, INDC(NDS)-0833, 2021, and for Bi arXiv:2503.19488). A site's number counts its element's sites in the structure's order. The gradients are calculated with harder PAW data than usual, which can change the gradients at elements other than Bi by about a tenth.", "Spin–orbit coupling is left out, which can move the gradients at and beside Bi. In our tests it moved some heavy elements' by next to nothing, and Bi's in Bi₂Se₃ by over half."], "caution": "Some of these results are doubtful; see the notes after them.", "structure": {"cell": {"a": 4.327, "b": 5.825, "c": 12.796}, "sites": [["Ca", "2a", 0, 0, 0], ["Pd", "2d", 0.5, 0, 0.5], ["Pd", "8l", 0, 0.2382, 0.3904], ["Bi", "4j", 0.5, 0, 0.2864]], "relaxed_in": "r²SCAN", "starting_structure": "a calculated one from the Alexandria database"}, "values": {"sites": {"Ca": {"Vzz_1e21_V_per_m2": 2.94, "asymmetry": 0.52, "isotope": "43Ca", "quadrupole_coupling_size_MHz": 2.9, "highest_NQR_line_MHz": 0.603}, "Pd1": {"Vzz_1e21_V_per_m2": 7.31, "asymmetry": 0.83, "isotope": "105Pd", "quadrupole_coupling_size_MHz": 117, "highest_NQR_line_MHz": 31.7}, "Pd2": {"Vzz_1e21_V_per_m2": -5.28, "asymmetry": 0.17, "isotope": "105Pd", "quadrupole_coupling_size_MHz": 84.3, "highest_NQR_line_MHz": 25.1}, "Bi": {"Vzz_1e21_V_per_m2": -51.8, "asymmetry": 0.32, "Vzz_axis": "along c (towards a neighbouring Pd)", "isotope": "209Bi", "quadrupole_coupling_size_MHz": 528, "highest_NQR_line_MHz": 87.3}}}, "ground_state": {"method": "r²SCAN", "program": "our DFT code", "energy_above_hull_meV_per_atom": 48, "magnetic_order": "none"}, "notes_on_the_results": {"notes": ["By Löwdin's projections, Bi's p orbital along the axis of Vzz holds 1.19 electrons, and the two across it 0.99 each on average. These counts move charge from anions to cations, so they compare only between sites with like neighbours, and to about 0.03 electron. In our tests an imbalance of under 0.2 electron followed the gradient poorly.", "The gradient at Pd1 and Pd2 is what is left of large parts that cancel. In our repeats of gradients over 0.3 × 10²¹ V/m² that passed our other checks, our DFT code's and VASP's sizes differed by over a quarter at 3 of 36 sites of Pd and 12 of 55 of Pt.", "At Ca, Pd1 and Pd2, a coarser mesh of k-points may change the gradient by up to a quarter, or by 0.04 × 10²¹ V/m² where it is small.", "Where the asymmetry is near 1, Vzz's sign and axis say little."]}, "run_times": {"this_property": ["Our DFT code, r²SCAN single point with electric field gradients, 2 runs (8 atoms, 800 eV cutoff): 30 s (1,125 k-points) and 58 s (2,560 k-points) on 16 vCPUs (AMD EPYC).", "Our DFT code, r²SCAN single point (8 atoms, 540 k-points): 25 s on 4 vCPUs (AMD EPYC).", "Together these used 25 vCPU-minutes."]}}